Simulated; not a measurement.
{"formula": "Li14Mn2S9", "space_group": "P-3", "property": "orbital make-up of the electronic states", "method": {"name": "r²SCAN, with Löwdin's projections of the states", "program": "our DFT code", "known_error": "In our tests on 61 crystals, our DFT code and VASP agreed within 0.05 eV on a centre and 1 point on a share nine times in ten, but another choice of orbitals often changes a share by 10 to 60% of itself, and typically moves a centre by 0.1 eV, or by 0.3 for an early metal's d and 0.7 for a metal's p."}, "notes": ["Our DFT code projects the states on free atoms' orbitals, made orthogonal by Löwdin's method, and our own script averages over energy, so counts and shares are approximate.", "A shell's centre is the mean energy of the middle 80% of its filled states, over all its element's atoms, and its marks are the means around their 10% and 90% points. Its count includes its share of the bonds, so a formally empty shell has one too.", "Energies are from the valence-band top, and states are counted down to −12 eV, or −17 for S 3p. A shell may have gaps between its marks, so its centre is a mean and needn't be a level. Weight in a distant band can pull a mark far out, and the centre too.", "The shares of the highest filled and the lowest empty state are means over any states that are degenerate with them. Those within 0.3 eV can differ, since a flatter band nearby can outweigh that state.", "The rest of the states lies in shells that aren't named, such as most elements' outer s, or in no orbital, as between the atoms. At the lowest empty state it is so large that the named shells are a poor description. Most metals' empty p shells aren't projected on, so their neighbours' counts and shares take in part of that weight.", "The remaining notes are on the crystal's structure and ground state.", "r²SCAN can choose the wrong magnetic order, or give one to a crystal that really has none."], "caution": "The crystal's structure or ground state is in some doubt; see the notes after the results.", "structure": {"cell": {"a": 7.04, "c": 9.873}, "sites": [["Li", "2c", 0, 0, 0.2511], ["Li", "6g", 0.0229, 0.3467, 0.0891], ["Li", "6g", 0.0386, 0.6773, 0.4111], ["Mn", "2d", "1/3", "2/3", 0.7441], ["S", "1a", 0, 0, 0], ["S", "2d", "1/3", "2/3", 0.986], ["S", "6g", 0.0258, 0.6883, 0.6616]], "relaxed_in": "r²SCAN", "starting_structure": "a calculated one from the Materials Project"}, "values": {"filled_shells": {"Mn 3d": {"electrons_per_atom": 5.4, "centre_eV": -2.19, "lower_mark_eV": -3.5, "upper_mark_eV": -0.3}, "S 3p": {"electrons_per_atom": 5.3, "centre_eV": -2.18, "lower_mark_eV": -3.5, "upper_mark_eV": -0.8}}, "shares_within_0.3_eV_of_the_valence_band_top_percent": {"S 3p": 61, "Mn 3d": 35, "the rest": 4}, "shares_within_0.3_eV_of_the_conduction_band_bottom_percent": {"Mn 3d": 61, "S 3p": 7, "the rest": 32}, "shares_of_the_highest_filled_state_percent": {"S 3p": 66, "Mn 3d": 31, "the rest": 3}, "shares_of_the_lowest_empty_state_percent": {"Mn 3d": 42, "S 3p": 6, "the rest": 52}}, "ground_state": {"method": "r²SCAN", "program": "our DFT code", "energy_above_hull_meV_per_atom": 15, "magnetic_order": "antiferromagnetic"}, "notes_on_the_results": {"notes": ["The remaining notes are on the crystal's structure and ground state.", "Without a U, the gap in r²SCAN of a compound with moments on an open d shell can be several times too narrow."]}, "run_times": {"this_property": ["Our DFT code, r²SCAN single point with density of states (50 atoms, 36 k-points, 324-point k-mesh for the density of states, spin-polarised): 7.5 min on 16 vCPUs (Intel Xeon)."]}}